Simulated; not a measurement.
{"formula": "AgAu", "space_group": "I4_1/amd", "property": "band gap", "method": {"name": "HSE06, without phonons or spin–orbit coupling", "program": "dft", "known_error": "In our tests HSE06 closed several narrow gaps, of up to 0.3 eV, and an optical one of 0.75 eV. A zero can also be false where the real crystal has a lower symmetry."}, "structure": {"origin_choice": 2, "cell": {"a": 4.116, "c": 8.216}, "sites": [["Ag", "4a", 0, 0.75, 0.125], ["Au", "4b", 0, 0.25, 0.375]], "relaxed_in": "r²SCAN", "starting_structure": "a calculated one from the Alexandria database"}, "values": {"band_gap_eV": 0.0, "band_gap_with_spin_orbit_eV": null}, "ground_state": {"method": "r²SCAN", "program": "dft", "energy_above_hull_meV_per_atom": 0, "band_gap_eV": 0.0, "band_gap_with_spin_orbit_eV": 0.0, "magnetic_order": "none"}, "notes_on_the_results": {"notes": ["HSE06 with spin–orbit coupling wasn't run, since so plain a metal would have no gap with it either.", "The remaining notes are on the crystal's structure and ground state.", "The crystal's relaxation began in space group Fddd with 4 atoms in the primitive cell, and ended within 0.03 Å of the higher symmetry of space group I4_1/amd."]}, "run_times": {"this_property": ["HSE06 single point with band energies (4 atoms, 245 k-points, bands at 8 k-points): 10 s on 16 vCPUs (AMD EPYC)."]}}